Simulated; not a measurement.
{"formula": "InTe2", "space_group": "C2/m", "property": "phonon spectrum", "method": {"name": "harmonic phonons by finite displacements in r²SCAN+rVV10", "program": "Our DFT code for the forces and phonopy 4.13 for the interpolation, with our own scripts for the force constants and sums", "known_error": "In our tests of r²SCAN, 11 of 136 crystals with a measured structure had an imaginary mode, and in 7 crystals whose lowest mode was at 20i to 73i cm⁻¹, VASP's lay within 9 cm⁻¹ of it."}, "notes": ["The force constants are from frozen waves at 14 distinct wavevectors, on a superlattice that is at least 16 Å across. The softest waves were calculated again with more k-points.", "The electrons are smeared by 0.15 eV, which weakens any anomaly that comes from the Fermi surface.", "The zone's boundary is listed only where a wave doubles the cell.", "In a metal an imaginary mode can depend on the functional: in our test on a compound without moments, one of about 70i cm⁻¹ in r²SCAN was a real 75 in PBEsol.", "The k-points can move a metal's low modes far: in our tests a denser mesh raised one by half in one metal, and made a large imaginary one real in another.", "The dispersion's lines are in the reciprocal axes of the conventional cell, and run from Γ up to the wave that doubles the primitive cell. A point with * is interpolated, which is least sure for the lowest branches, and can make a real mode imaginary.", "A negative frequency is an imaginary one.", "Wavevectors q are in the reciprocal axes of the conventional cell.", "The values leave out spin–orbit coupling."], "caution": "Some of these results are doubtful; see the notes after them.", "structure": {"cell": {"a": 7.838, "b": 4.217, "c": 11.866, "beta": 94.67}, "sites": [["In", "4i", 0.0116, 0, 0.2472], ["Te", "4i", 0.3199, 0, 0.874], ["Te", "4i", 0.3913, 0, 0.4034]], "relaxed_in": "r²SCAN+rVV10", "starting_structure": "a calculated one from the Alexandria database"}, "values": {"has_imaginary_modes": true, "most_imaginary_frequency_cm-1": -26, "most_imaginary_at": "Γ", "highest_frequency_cm-1": 176, "optical_frequencies_at_gamma_cm-1": [-26, 28, 29, 53, 55, 70, 102, 107, 120, 130, 136, 141, 148, 151, 176], "frequencies_at_zone_boundary_cm-1": {"q = (1, 0, 0)": [-23, 30, 35, 36, 58, 59, 68, 68, 81, 112, 112, 120, 126, 133, 140, 154, 156, 174], "q = (1, 0, 1/2)": [-12, 22, 36, 36, 52, 58, 59, 79, 81, 111, 113, 119, 126, 136, 138, 154, 156, 173], "q = (0, 0, 1/2)": [-6, 17, 19, 20, 22, 47, 48, 56, 56, 103, 110, 125, 126, 137, 140, 150, 152, 176], "q = (1/2, 1/2, 0)": [38, 41, 43, 44, 54, 74, 76, 77, 87, 102, 106, 132, 134, 137, 141, 149, 152, 174], "q = (1/2, 1/2, 1/2)": [39, 41, 42, 43, 57, 73, 74, 75, 86, 102, 107, 131, 135, 137, 140, 149, 154, 175]}, "dispersion_cm-1": {"(ζ, 0, 0)": {"ζ = 0": [-26, 0, 0, 0, 28, 29, 53, 55, 70, 102, 107, 120, 130, 136, 141, 148, 151, 176], "ζ = 1/4*": [-19, 14, 15, 29, 35, 37, 51, 64, 69, 103, 108, 120, 128, 137, 139, 149, 151, 176], "ζ = 1/2": [-17, 25, 27, 42, 48, 50, 56, 68, 76, 106, 110, 120, 126, 129, 134, 155, 157, 175], "ζ = 3/4*": [-21, 30, 32, 40, 54, 62, 63, 68, 80, 109, 112, 120, 126, 130, 136, 156, 158, 174], "ζ = 1": [-23, 30, 35, 36, 58, 59, 68, 68, 81, 112, 112, 120, 126, 133, 140, 154, 156, 174]}, "(0, ζ, 0)": {"ζ = 0": [-26, 0, 0, 0, 28, 29, 53, 55, 70, 102, 107, 120, 130, 136, 141, 148, 151, 176], "ζ = 1/4*": [25, 28, 28, 48, 53, 60, 62, 85, 85, 96, 103, 128, 129, 137, 140, 144, 150, 175], "ζ = 1/2": [38, 42, 46, 56, 57, 73, 74, 78, 87, 101, 106, 125, 128, 141, 142, 145, 150, 174], "ζ = 3/4*": [33, 38, 51, 56, 60, 63, 72, 86, 95, 101, 105, 124, 131, 138, 141, 144, 147, 174], "ζ = 1": [-23, 30, 35, 36, 58, 59, 68, 68, 81, 112, 112, 120, 126, 133, 140, 154, 156, 174]}, "(0, 0, ζ)": {"ζ = 0": [-26, 0, 0, 0, 28, 29, 53, 55, 70, 102, 107, 120, 130, 136, 141, 148, 151, 176], "ζ = 1/8*": [-22, 5, 5, 8, 27, 30, 53, 55, 69, 102, 108, 121, 129, 136, 141, 148, 151, 176], "ζ = 1/4*": [-14, 10, 11, 15, 25, 34, 51, 55, 66, 102, 109, 122, 129, 136, 141, 149, 151, 176], "ζ = 3/8*": [-8, 14, 17, 20, 23, 42, 49, 55, 61, 103, 110, 124, 127, 137, 140, 150, 152, 176], "ζ = 1/2": [-6, 17, 19, 20, 22, 47, 48, 56, 56, 103, 110, 125, 126, 137, 140, 150, 152, 176]}}, "density_of_states": {"bin_width_cm-1": 10, "percent_of_modes": [0, 1, 3, 9, 8, 8, 5, 8, 5, 3, 9, 1, 9, 10, 9, 5, 0, 6], "percent_imaginary": 0.5}, "mean_frequency_cm-1": null, "zero_point_energy_meV_per_atom": null, "vibrational_entropy_J_per_K_mol_atoms": null, "isochoric_heat_capacity_J_per_K_mol_atoms": null}, "ground_state": {"method": "r²SCAN+rVV10", "program": "our DFT code", "energy_above_hull_meV_per_atom": 81, "magnetic_order": "none"}, "notes_on_the_results": {"notes": ["There are imaginary modes at 5 of the 14 wavevectors that were calculated. The lowest calculated mode is 26i cm⁻¹ at Γ. It has 98% of its kinetic energy on Te, and moves the atoms mostly along b. Te moves furthest. So the crystal, as calculated, would distort at 0 K, unless zero-point motion prevents it. Heat can make such a structure stable, which harmonic phonons can't show.", "The sums over the modes don't count as values, since they need every mode to be real. With every imaginary mode, which is 0.5% of all, taken as a real one of the same size, the sums over the zone give a mean frequency of 95 cm⁻¹, a zero-point energy of 17.6 meV per atom, and at 298 K an entropy of 48.5 and a heat capacity of 24.4 J/(K·mol of atoms). The lowest gap in the spectrum runs from 161 to 173 cm⁻¹.", "It's calculated as a metal, without LO–TO splitting, so if the real crystal has a gap, the top of each band of modes may be too low.", "The remaining notes are on the crystal's structure and ground state.", "The ground state's bands, in r²SCAN+rVV10, touch or overlap only slightly, and that functional can close a real gap."]}, "run_times": {"this_property": ["Our DFT code, r²SCAN+rVV10 single point, 144 runs: from 21 s (6 atoms, 576 k-points) to 8.7 min (24 atoms, 144 k-points) on 16 vCPUs, summing to 4.5 h.", "phonopy, phonon spectrum and thermal properties from given force constants (6 atoms): 2 s on 4 vCPUs (AMD EPYC).", "phonopy, phonon density of states from given force constants (6 atoms): 2 s on 4 vCPUs (AMD EPYC).", "phonopy, phonon dispersion from given force constants (6 atoms): 2 s on 4 vCPUs (AMD EPYC).", "Together these used 73 vCPU-hours."]}}